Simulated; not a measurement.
{"fragment": "SiHCl2", "formula": "SiHCl2", "covered_by": "I*, 10 in the cell, or 6.5 a nm²", "face": "TaSi₂(10-12)", "about": "Part of a network of reactions for the thermal atomic layer deposition of TaSi2 on itself. The slab was cut from the crystal at rev-vdW-DF2's lattice (a = 4.800, c = 6.586 Å), and is 7.6 Å thick, with its lowest 52% of atoms held and Si outermost. In rev-vdW-DF2 it had the lowest surface energy of 24 endings of 6 low-index faces that aren't polar, each in its smallest cell, at chemical potentials midway between those of the film's equilibria with its two neighbouring solids. In rev-vdW-DF2's tests of this slab with Cl, CO and an adatom, a finer k-mesh than the energies' moved an energy of adsorption by up to 0.009 eV (0.6%), a wider cell (where the site was the same) by 0.01 eV (0.7%), and more held layers by 0.06 eV (3.8%), where the percentages are of those energies' mean size.", "method": "Plane-wave PAW DFT in our DFT code. rev-vdW-DF2 made the structures and vibrations, from starts that learned potentials proposed, and r²SCAN+rVV10, optB88-vdW and RPBE are single points on those structures. optB88-vdW is close kin to rev-vdW-DF2, so their agreement shows little. RPBE has no dispersion, so it binds large fragments too weakly, to the slab and to each other. A star marks what is adsorbed. Energies are electronic, with no zero-point energy unless they say so. PET-MAD ran with D3 dispersion. The slab is Ta27Si60, with its lowest 45 atoms held, in a cell of 1.53 nm² by 25 Å, with a dipole correction. Its k-mesh is 2×2 shifted for structures and 3×3 shifted for energies, which are extrapolated from a Gaussian smearing of 0.2 eV. Each energy had a search for lower electronic states. rev-vdW-DF2's also tested for a magnet, and the other methods have spin only where it found one. In a bond or a structure the slab's atoms are marked (s) and the layer's (l), and z is from the slab's highest atom under the layer alone. Atoms count as bonded within 1.22 times the sum of their covalent radii plus 0.1 Å, and hollows of different stacking aren't told apart. Wavenumbers are with the slab held still, so by the reduced mass the stretch of a bond to one of its atoms is too low, by up to about half where that atom is much the lighter. The layer is held still too, so the stretch of a heavy atom's bond to one of its light atoms can be several times too low. The layer's copies are spectators, and whatever the equation names is added to them. Every structure has that same count, which stay whole on the slab but are arranged anew, and its energy is taken against the layer alone, as its own search arranged it, which needn't be the lowest way. What is added can squeeze the spectators into the rest of a small cell, which can cost more than on a wide face at this coverage. Only a metal atom that is added, bare or in a complex, may bond to spectators, and not if one of its ligands is their like. Any other bond to one counts as another species, and so as another step. Whether such a layer would form, or last at a process's temperature, isn't tested here.", "the_layer_alone_in_rev-vdW-DF2": {"copies_by_their_bonds": {"I to 1 Si and 1 Ta": 5, "I to 1 Si": 4, "I to 1 Ta": 1}, "it_rebuilds_the_face": "It moves atoms of the slab by up to about 0.8 Å."}, "known_errors": ["Against 9 binding energies of H, O and small molecules on Ru, Rh and Ir, derived from measurements, the mean absolute error was 0.33 eV (29% of the mean size) in rev-vdW-DF2, 0.49 (43%) in r²SCAN+rVV10, 0.33 (29%) in optB88-vdW and 0.29 (25%) in RPBE. In rev-vdW-DF2, all of them were too strong. RPBE's error is mostly that of NH₃ and two alkanes, which it binds too weakly or not at all. In rev-vdW-DF2, 7 differences between them of over 0.2 eV (0.61 on average) were 25% off, and 100% had the right sign. So rev-vdW-DF2 missed our pass mark (0.2 eV and 25%, with differences under 50% off and 85% right in sign). Trends between faces are barely tested. No measured case had a halogen, a precursor or a large ligand, or was on Mo or a compound.", "That check is of clean faces. Among spectators only two values were checked, water's binding among O on Ru and CO's barrier to burning among O on Rh (with 0.44 of a layer, against the measured 0.5), and the mean absolute error was 0.18 eV (20% of the mean size) in rev-vdW-DF2, 0.33 (37%) in r²SCAN+rVV10, 0.18 (21%) in optB88-vdW and 0.27 (30%) in RPBE. These are too few for a pass.", "A lower arrangement may exist. A fragment that is no step's reactant has seldom had such a start.", "Of 161 random states and tops on covered faces, a search twice as long from another seed found one lower by over 0.1 eV for 29 (18%), by 1.12 eV at most, and only a higher one for 25. It found one for 1 of the 2 that had none.", "In 14 random cases with no spin in the narrower cells, VASP's r²SCAN+rVV10 gave the saddles' heights over their two ends within 0.008 eV of this program's on average (1.0% of their mean size), and 0.04 eV at worst."], "search": "The learned potential PET-MAD relaxed 118 starts, and then 96 changes to the lowest. Some were set aside, as two spectators came within bonding distance (35 starts); a spectator rose out of contact with the slab (22 starts); it bonded to a spectator (13 starts); it broke up (6 starts); one of the slab's atoms left its site (2 starts). Another learned potential relaxed the lowest again. DFT relaxed 5 of the proposed structures.", "reaction": "2 HCl(g) + SiH4(g) → SiHCl2* + 2.5 H2(g)", "its_energy_eV": {"covered": {"rev-vdW-DF2": -1.14, "r²SCAN+rVV10": -1.31, "optB88-vdW": -1.13, "RPBE": 0.2, "range": "1.51 eV, 160% of their mean size (0.18 eV without RPBE)", "signs": "differ, but only by RPBE's"}, "clean": {"rev-vdW-DF2": -2.46, "r²SCAN+rVV10": -2.57, "optB88-vdW": -2.48, "RPBE": -1.51}}, "rise_from_the_clean_face_eV": {"rev-vdW-DF2": 1.32, "r²SCAN+rVV10": 1.26, "optB88-vdW": 1.34, "RPBE": 1.72, "range": "0.46 eV, 33% of their mean size (0.08 eV without RPBE)", "signs": "agree"}, "in_rev-vdW-DF2": {"bonded": "Si to 1 Si", "bonded_on_the_clean_face": "Si to 1 Si and 1 Ta; H to 1 Ta", "bonds_to_the_slab_Å": {"Si2–Si(s)": [2.49]}, "own_bonds_Å": {"Cl1–Si2": 2.1, "Si2–H3": 1.5, "Si2–Cl4": 2.09}, "bader_charge_e": -0.19, "bader_charges_e": {"Cl1": -0.75, "Si2": 1.93, "H3": -0.63, "Cl4": -0.74}, "work_function_eV": {"the_layer_alone": 4.92, "with_it": 4.9}, "wavenumbers_cm-1": "56 60 78 117 118 209 243 463 490 688 751 2116", "to_the_nearest_spectators_Å": ["Si2–I(l) 3.32", "Cl4–I(l) 3.42", "Si2–I(l) 3.52"], "structure_Å": "Cl1 0.00 0.00 3.39; Si2 -0.82 -1.84 2.79; H3 0.22 -2.88 3.05; Cl4 -2.22 -2.08 4.32; Si(s) -1.13 -1.59 0.33; I(l) 1.64 -1.21 0.65; I(l) -3.06 -4.81 2.44; I(l) -3.54 0.15 1.77"}, "doubts": ["Some of these results are doubtful; see the notes after them."], "notes_on_the_results": {"doubts": ["SiHCl2*, with the layer, moves an atom of the slab by about 1.34 Å, so it doesn't simply lie on the face as that was cut.", "In rev-vdW-DF2 1 of 5 starts of SiHCl2* didn't stay as they were. The lowest of those bonded to a spectator, or changed or pushed off one, 0.49 eV above the given state.", "In rev-vdW-DF2 1 of 5 starts of SiHCl2* on the clean face didn't stay as they were. The lowest of those became SiCl* + Cl* + H*, 0.55 eV below the given state, which may be short-lived."]}, "run_times": ["a search for a fragment's layers with the learned potential PET-MAD (103 atoms): 1,424 s on 16 vCPUs (AMD EPYC).", "anneals by molecular dynamics, and relaxations with a learned potential, and not DFT (97 atoms): 120 s on one shared H100.", "relaxations with a learned potential, and not DFT, 2 runs (97 to 101 atoms): 1 to 2 s each on one shared H100.", "rev-vdW-DF2 relaxation of a slab in our DFT code, 10 runs (97 to 101 atoms): 121 to 238 s each on 16 vCPUs (AMD EPYC, Intel Xeon).", "rev-vdW-DF2 single point on a slab in our DFT code, with a search for lower electronic states, 4 runs (97 to 101 atoms): 39 to 442 s each on 16 vCPUs (AMD EPYC, Intel Xeon).", "a search for a fragment's poses with the learned potential PET-MAD (91 atoms): 529 s on 16 vCPUs (AMD EPYC).", "a search for a fragment's poses among spectators with the learned potential PET-MAD (101 atoms): 610 s on 16 vCPUs (AMD EPYC).", "r²SCAN+rVV10 single point on a slab in our DFT code, with a search for lower electronic states, 2 runs (97 to 101 atoms): 289 to 584 s each on 16 vCPUs (AMD EPYC, Intel Xeon).", "optB88-vdW single point on a slab in our DFT code, with a search for lower electronic states, 2 runs (97 to 101 atoms): 70 to 102 s each on 16 vCPUs (AMD EPYC).", "RPBE single point on a slab in our DFT code, with a search for lower electronic states, 2 runs (97 to 101 atoms): 51 to 97 s each on 16 vCPUs (AMD EPYC).", "rev-vdW-DF2 force constants of an adsorbate by finite differences in our DFT code (101 atoms): 1,106 s on 16 vCPUs (Intel Xeon)."]}